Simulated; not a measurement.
{"formula": "Ta3B2", "space_group": "P4/mbm", "property": "phonon-limited electrical resistivity", "method": {"name": "Harmonic phonons and their coupling to the electrons by linear response in r²SCAN, without spin–orbit coupling, and then the Boltzmann equation, whose result our own script scales to the converged plasma energy", "program": "dft", "known_error": "In our tests it gave 0.35 to 1.6 times the measured resistivities of 37 compounds, and typically 0.85 times."}, "notes": ["The mesh of phonons stands for a supercell 12 Å wide. The electrons' smearing of 0.4 eV, with which the phonons were calculated, can hide a weak charge-density wave. For the sums over the Fermi surface, the phonons and their coupling were interpolated onto a much denser mesh.", "The resistivity that is given without an axis is the inverse of the conductivity's mean over directions, the mean free path is a mean too, and the plasma energy a root mean square.", "Spin–orbit coupling is left out, which may matter with Ta.", "In our tests on 20 superconductors, λ in r²SCAN was typically 1.5 times the value inferred from experiment."], "values": {"resistivity_300K_microohm_cm": 9.2, "resistivity_by_axis_300K_microohm_cm": {"a": 11, "c": 6.7}, "resistivity_rise_300K_percent_per_K": 0.42, "resistivity_77K_microohm_cm": 0.98, "resistivity_of_8nm_wire_along_best_of_three_axes_300K_microohm_cm": 20, "current_weighted_mean_free_path_300K_nm": 17, "drude_lifetime_300K_fs": 23, "electronic_thermal_conductivity_by_wiedemann_franz_300K_W_per_m_K": 79, "plasma_energy_eV": 4.8, "plasma_energy_by_axis_eV": {"a": 4.3, "c": 5.5}, "root_mean_square_fermi_speed_1e6_m_per_s": 0.66, "states_of_both_spins_at_fermi_level_per_eV_per_atom": 0.25, "electron_phonon_coupling_lambda": 0.21, "transport_electron_phonon_coupling": 0.21, "phonon_energy_below_which_half_of_the_transport_coupling_lies_meV": 22, "phonon_energy_below_which_half_of_the_resistivity_at_77K_lies_meV": 20}, "structure": {"cell": {"a": 6.183, "c": 3.286}, "sites": [["Ta", "2a", 0, 0, 0], ["Ta", "4h", 0.177, 0.677, 0.5], ["B", "4g", 0.3915, 0.8915, 0]], "relaxed_in": "r²SCAN", "starting_structure": "a calculated one from the Materials Project"}, "ground_state": {"method": "r²SCAN", "program": "dft", "energy_above_hull_meV_per_atom": 0, "magnetic_order": "none"}, "notes_on_the_results": {"notes": ["In μΩ cm, the resistivity is 1207 times the transport coupling, λ_tr, over the square of the plasma energy in eV, times 0.86 for how fully 300 K excites the phonons, and times 0.94 for the rest: the current favours the states that scatter least, and the bands change within kT of the Fermi level. The rise with temperature and the value at 77 K are by Ziman's formula, which at 77 K lay 10 to 80% above the full Boltzmann equation in our tests.", "The wire is a square one along c, the best of three directions at right angles, whose walls scatter every electron diffusely. Wires in other directions may differ: in our two tests on cubic metals, they gave up to 7% more in NiAl, and about twice as much in ReO₃.", "The mean free path isn't scaled to the converged plasma energy, and its convergence with the mesh for the Fermi surface wasn't checked. With an eighth of the points on the mesh for the Fermi surface, the resistivity comes out 4% higher, and changes by up to 5% along single directions, and the wire's differs by under 1%. The full mesh's density of states is within 3% of the converged one. The phonons' own mesh wasn't refined. At q = (0, 0, 0.5), q = (0.5, 0, 0) and q = (0.5, 0.5, 0.5) in the reciprocal axes of the cell that is given, where a distortion would double the primitive cell, the phonons are merely interpolated, so an instability there could be missed."]}, "run_times": {"this_property": ["r²SCAN single point, 2 runs (10 atoms): 6 s (72 k-points) and 10 s (640 k-points) on 4 vCPUs (AMD EPYC).", "r²SCAN relaxation (10 atoms, 300 k-points, 4 steps): 14 s on 4 vCPUs (AMD EPYC).", "r²SCAN DFPT electron–phonon coupling with its ground state, Boltzmann resistivity and Eliashberg equations (10 atoms, 324 k-points, 12-point q-mesh, 6,144-point fine k- and q-mesh): 80 min on 60 vCPUs (Intel Xeon).", "Together these used 80 vCPU-hours."]}}